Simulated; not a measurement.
{"formula": "Rb2BiPuS4", "space_group": "P2/m", "property": "refractive index and optical absorption", "method": {"name": "r²SCAN+rVV10 by independent particles, moved to HSE06's gap, without excitons, local fields, phonons or spin–orbit coupling", "program": "dft", "known_error": "In our test on PbTe, whose gap spin–orbit coupling nearly closes, this method falsely made it a solar cell of 28% efficiency."}, "notes": ["Spin–orbit coupling, which is left out, splits a partly filled f shell, and may change the gap and this spectrum markedly.", "The onsets share the error of HSE06's gap. We have no test on such magnets, and in our tests on four magnetic dioxides of actinides HSE06 missed the measured gap by 0.3 eV on average.", "The remaining notes are on the crystal's structure and ground state.", "A partly filled 5f shell has several states in r²SCAN, and a calculation can end in one that is up to 0.1 eV per atom above the lowest, with another gap and another ranking of the magnetic orders.", "r²SCAN puts the filled 5f levels of plutonium too high and the empty ones too low, so the real gap may be much wider than r²SCAN's.", "The ground state's two gaps alone don't show whether spin–orbit coupling has inverted the bands.", "With spin–orbit coupling a gap in r²SCAN+rVV10 is usually too narrow, unless the bands are inverted, so it needn't be nearer the real one than the gap without.", "r²SCAN+rVV10 can choose the wrong magnetic order, or give one to a crystal that really has none."], "caution": "Some of these results are doubtful; see the notes after them.", "structure": {"cell": {"a": 7.19, "b": 4.166, "c": 7.957, "beta": 107.49}, "sites": [["Rb", "1a", 0, 0, 0], ["Rb", "1e", 0.5, 0.5, 0], ["Bi", "1f", 0, 0.5, 0.5], ["Pu", "1g", 0.5, 0, 0.5], ["S", "2m", 0.2366, 0, 0.7004], ["S", "2n", 0.2709, 0.5, 0.3023]], "relaxed_in": "r²SCAN+rVV10", "starting_structure": "a calculated one from the Alexandria database"}, "values": {"refractive_index_at_long_wavelengths": 2.31, "electronic_permittivity": 5.33, "refractive_index_at_589_nm": 2.42, "refractive_index_at_589_nm_by_polarisation": {"perpendicular to the ab plane": 2.27, "along a": 2.47, "along b": 2.52}, "birefringence_at_long_wavelengths": 0.193, "birefringence_at_589_nm": 0.246, "abbe_number": null, "onset_of_direct_absorption_at_1_per_μm_eV": 2.82, "onset_above_band_gap_eV": 0.48, "onset_of_direct_absorption_at_10_per_μm_eV": 4.03, "direct_absorption_at_589_nm_per_μm": 0, "efficiency_of_an_ideal_solar_cell_0.5_μm_thick_by_direct_absorption_percent": 5.0}, "ground_state": {"method": "r²SCAN+rVV10", "program": "dft", "energy_above_hull_meV_per_atom": 0, "magnetic_order": "antiferromagnetic"}, "notes_on_the_results": {"notes": ["Spin–orbit coupling takes much of r²SCAN+rVV10's gap, so this spectrum, which lacks it, may be far from the real one.", "Every transition is moved up by 1.45 eV, which makes the least direct gap 2.53 eV, as in HSE06. The band gap in HSE06 is 2.34 eV, and without phonons nothing is absorbed between the two.", "The transition across r²SCAN+rVV10's least direct gap is forbidden or nearly so: its Kane energy 2|p|²/m is under 0.01 eV. The first transition at that point whose mean Kane energy is 1 eV or more lies 2.00 eV higher.", "Some polarisation reaches 1 per μm at 2.73 eV, and at 3.61 eV all of them do, a spread of 0.88 eV. The first polarisation lies along b and the last perpendicular to the ab plane, 90° apart. In between, the strongest absorption falls back to 0.68 per μm, at 3.00 eV.", "Up to 10 eV, the mean ε₂, smoothed by 0.1 eV, has peaks of 11 at 6.2 eV and 4.6 at 9.5 eV.", "The mean index rises by 0.1029 from 656 to 486 nm, for an Abbe number of 13.8, which doesn't count, since the crystal absorbs at or near those wavelengths.", "Sunlight (AM1.5G) offers 8.3 mA/cm² above the band gap of 2.34 eV, of which a film 500 nm thick on a mirror, with no reflection at its front, absorbs 2.7 by direct transitions. With only the radiative loss of a perfect absorber with that gap, a film's efficiency would be 5.0%. That is as uncertain as the absorption near the edge.", "The shift exceeds the gap that it corrects, so the strength of the absorption near the edge is uncertain. Where that absorption is strong, the index is uncertain too, even at long wavelengths. In a magnet one shift for all transitions is crude, and those within an ion's own shell, which colour many such crystals, are missing. With Bi and Pu, spin–orbit coupling could lower the edge by anything from almost nothing to about 1.2 eV, and no value from this spectrum is corrected for that. If p, d or f levels of Bi and Pu form a band edge, spin–orbit coupling mixes them, which can brighten a weak or forbidden transition, though not one that parity forbids, and can shrink the spread between polarisations. r²SCAN+rVV10 misplaces the f levels of Pu, so the transitions from or to them are unreliable.", "The remaining notes are on the crystal's structure and ground state.", "The ground state's moments on plutonium are the spins alone, without the orbital moments that spin–orbit coupling brings. The real moments on plutonium, and their order, may be quite different, or they may vanish."]}, "run_times": {"this_property": ["HSE06 single point with band energies (16 atoms, 3×3×3 k-mesh, bands at 7 k-points, spin-polarised): 13 min on 16 vCPUs (Intel Xeon).", "HSE06 single point with band energies (16 atoms, 3×3×3 k-mesh, bands at 7 k-points, spin-polarised): 6.3 min on 32 vCPUs (Intel Xeon).", "PBEsol+U single point, 2 runs (16 atoms, 6 k-points, spin-polarised): 19 to 28 s each on 4 vCPUs (Intel Xeon).", "PBEsol+U search for the lowest filling of the orbitals (16 atoms, 6 k-points, spin-polarised, light settings): 93 s on 4 vCPUs (Intel Xeon).", "r²SCAN+rVV10 single point with independent-particle optics, 2 runs (16 atoms, 105 k-points, spin-polarised): 33 s (1 k-point for the optics, 50 empty bands) and 13 min (105 empty bands, k·p interpolation between the k-points) on 16 vCPUs.", "Together these used 11 vCPU-hours."]}}